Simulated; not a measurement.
{"formula": "SrCdGeCl6", "space_group": "P4_2nm", "property": "Bader charges", "method": {"name": "r²SCAN+rVV10, with Bader's analysis of the density", "program": "our DFT code", "known_error": "In our tests on over 100 crystals, our DFT code's and VASP's mean charges of an element differed by 0.01 e in the median, and by about 0.3 e at most, in perchlorates, where our DFT code's match a calculation with all the electrons."}, "notes": ["A Bader charge is not an oxidation state: in a salt it's usually smaller, and in an alloy it also counts how the atoms share the space.", "Our own script averages the atoms' charges, and gives any maximum of the density on a bond between two like atoms of a non-metal or metalloid to those atoms.", "The remaining notes are on the crystal's structure and ground state.", "The gap of a halide in r²SCAN+rVV10 is typically 25 to 35% too narrow, by our tests."], "structure": {"cell": {"a": 6.378, "c": 12.302}, "sites": [["Sr", "2a", 0, 0, 0], ["Cd", "2a", 0, 0, 0.3321], ["Ge", "2a", 0, 0, 0.6667], ["Cl", "4c", 0.1837, 0.1837, 0.4992], ["Cl", "4c", 0.2044, 0.2044, 0.1797], ["Cl", "4c", 0.2079, 0.2079, 0.8238]], "relaxed_in": "r²SCAN+rVV10", "starting_structure": "a calculated one from the Alexandria database"}, "values": {"mean_charges_e": {"Sr": 1.63, "Cd": 1.25, "Ge": 1.22, "Cl": -0.68}, "mean_basin_volumes_Å3": {"Sr": 18.8, "Cd": 16.0, "Ge": 16.6, "Cl": 33.1}}, "ground_state": {"method": "r²SCAN+rVV10", "program": "our DFT code", "energy_above_hull_meV_per_atom": 78, "magnetic_order": "none"}, "run_times": {"this_property": ["Our DFT code, r²SCAN+rVV10 single point with Bader charges (18 atoms, 72 k-points): 49 s on 4 vCPUs (Intel Xeon)."]}}